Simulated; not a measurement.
{"formula": "Rb2SrPu2O7", "space_group": "I4/mmm", "property": "relaxed structure and formation energy", "method": {"name": "r²SCAN", "program": "dft", "known_error": "On compounds of Pa to Cm in our tests, with or without rVV10, it missed over 50 measured formation enthalpies by 0.07 to 0.08 eV per atom and 147 volumes by 2.2% on average."}, "notes": ["A learned potential took the relaxation's first steps, and DFT finished it. No distortion of lower symmetry was looked for, except any that an order of spins or orbitals brings, so the crystal may be unstable against one.", "The hull is built from a list of measured and predicted phases of these elements, in the same method. Most of those were relaxed by a learned potential and then loosely by DFT, which in a few left the potential's cell as it was.", "In our tests the cohesive energies of Th to Cm missed by up to 1 eV per atom.", "The density takes Pu's mass number as 244.", "A label such as O1 counts that element's sites, in the structure's order.", "The formation energy is relative to bcc Rb, fcc Sr (ferromagnetic in r²SCAN, unlike the real metal; the moments lower that metal by about 8 meV per Sr atom), distorted δ-Pu (not its usual form, antiferromagnetic in r²SCAN, unlike the real metal) and O₂ molecules.", "Our list of phases has no other structure of this formula, so none was compared.", "A partly filled 5f shell has several states in r²SCAN, and a calculation can end in one that is up to 0.1 eV per atom above the lowest, with another gap and another ranking of the magnetic orders.", "The moments on plutonium are the spins alone, without the orbital moment, which opposes the spin and is usually as large or larger. The real moments on plutonium, and their order, may be quite different, or they may vanish.", "Plutonium has no stable isotope, so this crystal is radioactive.", "Whether the band gap is direct is left open, since the calculated cell, of 24 atoms, is nearly 2 copies of a smaller one, whose bands it folds together. r²SCAN puts the filled 5f levels of plutonium too high and the empty ones too low, so the real gap may be much wider than r²SCAN's, as it was by 1.5 to 2 eV in our tests of three dioxides.", "r²SCAN can choose the wrong magnetic order, or give one to a crystal that really has none."], "caution": "Some of these results are doubtful; see the notes after them.", "values": {"formation_energy_eV_per_atom": -2.813, "energy_above_hull_meV_per_atom": 25, "cohesive_energy_eV_per_atom": 5.28, "band_gap_eV": 0.92, "density_g_per_cm3": 6.81, "volume_Å3_per_atom": 17.44, "magnetic_order": "antiferromagnetic", "kind_of_order_is_decided_in_this_method": true, "net_moment_μB_per_formula_unit": 0.0, "dimensions_of_bonding": 3, "is_polar": false, "nearest_neighbours_Å": {"Pu–O": 1.97, "Rb–O": 2.85, "Sr–O": 2.85}, "neighbours": {"Rb": "9 O (1 at 2.85, 4 at 3.06 and 4 at 3.25 Å)", "Sr": "12 O (8 at 2.85 and 4 at 3.05 Å) [SrO₁₂ cuboctahedron]", "Pu": "6 O (1 at 1.97, 1 at 2.11 and 4 at 2.17 Å) [PuO₆ octahedron, uneven bonds, angles 83 to 97°]", "O1": "2 Pu at 2.11 Å (180° apart) and 4 Sr at 3.05 Å", "O2": "1 Pu at 1.97 Å and 5 Rb (1 at 2.85 and 4 at 3.06 Å)", "O3": "2 Pu at 2.17 Å (167° apart), 2 Sr at 2.85 Å and 2 Rb at 3.25 Å"}, "shortest_distances_of_other_pairs_Å": {"Sr–Pu": 3.71, "Rb–Pu": 3.75}, "lowest_mixture_of_other_formulas": [{"formula": "Rb2PuO4", "space_group": "I4/mmm", "share_of_atoms": 0.583, "formation_energy_eV_per_atom": -2.46, "structure_is_from": "the Materials Project"}, {"formula": "Sr2PuO4", "space_group": "Pbam", "share_of_atoms": 0.292, "formation_energy_eV_per_atom": -3.273, "structure_is_by_analogy": true}, {"formula": "PuO2", "space_group": "Fm-3m", "share_of_atoms": 0.125, "formation_energy_eV_per_atom": -3.581, "structure_is_from": "the Materials Project"}], "energy_above_that_mixture_meV_per_atom": 25}, "structure": {"cell": {"a": 4.32, "c": 22.43}, "sites": [["Rb", "4e", 0, 0, 0.191], ["Sr", "2a", 0, 0, 0], ["Pu", "4e", 0, 0, 0.4059], ["O", "2b", 0, 0, 0.5], ["O", "4e", 0, 0, 0.3179], ["O", "8g", 0, 0.5, 0.0828]], "relaxed_in": "r²SCAN", "before_relaxation": {"source": "a calculated one from the Alexandria database", "space_group": "I4/mmm", "cell": {"a": 4.335, "c": 22.705}, "sites": [["Rb", "4e", 0, 0, 0.191], ["Sr", "2a", 0, 0, 0], ["Pu", "4e", 0, 0, 0.4069], ["O", "2b", 0, 0, 0.5], ["O", "4e", 0, 0, 0.3194], ["O", "8g", 0, 0.5, 0.0825]]}}, "notes_on_the_results": {"notes": ["Through its 12 O, Sr shares faces with 4 Sr and 8 Pu, and corners with 4 Sr. Through its 6 O, Pu shares faces with 4 Sr, and corners with 5 Pu (Pu–O–Pu 167 to 180°). That count leaves out Rb.", "A distortion to a lower symmetry strains the crystal by up to 0.2% and shifts atoms by up to 0.03 Å, which is averaged out in the structure that is given.", "Its bands and formation energy have no values with spin–orbit coupling, since the further runs for that didn't find the crystal's gap again, even without the coupling. In r²SCAN their gaps are 0.92 eV with it and none without it, on their own k-mesh."]}, "run_times": {"relaxation_and_ground_state": ["The learned potential PET-OMat, first guess at the structure, which DFT may not use (12 atoms): 11 s on 4 vCPUs (AMD EPYC).", "r²SCAN single point, 13 runs: from 23 s (12 atoms, 100 k-points, light settings) to 1.8 min (12 atoms, 64 k-points, spin-polarised, light settings) on 4 vCPUs (Intel Xeon), summing to 11 min.", "r²SCAN single point, 22 runs (spin-polarised): from 14 s (24 atoms, 50 k-points, light settings) to 6.6 min (24 atoms, 120 k-points) on 16 vCPUs, summing to 34 min.", "r²SCAN relaxation, 6 runs (spin-polarised): from 77 s (24 atoms, 60 k-points, 7 steps) to 2.1 min (24 atoms, 60 k-points, 5 steps) on 16 vCPUs, summing to 9.5 min.", "r²SCAN single point with band energies, 3 runs (24 atoms, spin-polarised): from 79 s (36 k-points, bands at 15 k-points) to 2.4 min (120 k-points, bands at 132 k-points) on 16 vCPUs, summing to 5.5 min.", "r²SCAN+SOC single point with band energies (24 atoms, 36 k-points, bands at 15 k-points): 5.7 min on 16 vCPUs (AMD EPYC).", "Together these used 15 vCPU-hours."]}}